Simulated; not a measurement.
{"formula": "Co4Ni15Ir", "space_group": "P4/mmm", "property": "relaxed structure and formation energy", "method": {"name": "r²SCAN", "program": "dft", "known_error": "On magnetic metals in our tests, it missed measured formation enthalpies by 0.08 eV per atom and volumes by 2% on average. Its competing phases and elements may have used any of our builds. Put on one zero, their energies agreed within 0.13 meV per atom in nine of ten, but about one magnetic run in fifty ended in another state."}, "notes": ["A learned potential took the relaxation's first steps, and DFT finished it. No distortion of lower symmetry was looked for, except any that an order of spins or orbitals brings, so the crystal may be unstable against one.", "The values with spin–orbit coupling rest on a further run, with no atom moved and the spins started along c. All the others leave it out.", "The hull is built from a list of measured and predicted phases of these elements, in the same method. Most of those were relaxed by a learned potential and then loosely by DFT, which in a few left the potential's cell as it was.", "In our tests the cohesive energies of 22 transition metals missed by 0.4 eV per atom on average, and a compound carries its elements' errors in proportion.", "The states at the Fermi level are averaged over about 0.1 eV.", "A label such as Co1 counts that element's sites, in the structure's order.", "The formation energy is relative to ferromagnetic fcc Co (lower in r²SCAN than its usual form), ferromagnetic fcc Ni and fcc Ir.", "Our list of phases has no other structure of this formula, so none was compared.", "r²SCAN puts the magnetic metals Cr, Fe and Co too low in energy beside many of their compounds, so one that has been made can seem unstable, most of all where that element is among its competing phases. In our tests, the formation energies of CoSb, Co₂P, Zr₂Co, HfCo₂, FeGe, FeSi and Cr₃Si lay about 0.1 to 0.2 eV per atom above measured ones, but those of Pt's alloys with Cr or Fe (CrPt₃, FePt, FePt₃ and Fe₃Pt) lay about as far below.", "The magnetic orders were compared without spin–orbit coupling, which is strong on Ir, and can change which is lowest.", "r²SCAN can give a metal moments that are too large, or that the real one lacks, and can choose the wrong order."], "values": {"formation_energy_eV_per_atom": 0.018, "energy_above_hull_meV_per_atom": 30, "cohesive_energy_eV_per_atom": 4.77, "band_gap_eV": 0.0, "states_at_fermi_level_per_eV_per_atom": 1.05, "unenhanced_sommerfeld_coefficient_mJ_per_K2_per_mol_of_atoms": 2.46, "density_g_per_cm3": 10.02, "volume_Å3_per_atom": 10.85, "magnetic_order": "ferromagnetic", "kind_of_order_is_decided_in_this_method": true, "net_moment_μB_per_formula_unit": 19.81, "formation_energy_with_spin_orbit_eV_per_atom": 0.017, "band_gap_with_spin_orbit_eV": 0.0, "states_at_fermi_level_with_spin_orbit_per_eV_per_atom": 1.05, "dimensions_of_bonding": 3, "is_polar": false, "nearest_neighbours_Å": {"Co–Ni": 2.45, "Ni–Ni": 2.45, "Ni–Ir": 2.51}, "neighbours": {"Co1 and Co2": "12 Ni at 2.45 to 2.51 Å [cuboctahedron]", "Ni1": "4 Ir at 2.51 Å and 8 Ni at 2.55 Å [cuboctahedron]", "Ni2 and Ni6": "8 Ni at 2.45 to 2.51 Å and 4 Co at 2.45 Å [cuboctahedron]", "Ni3 and Ni4": "8 Ni at 2.45 to 2.46 Å and 4 Co at 2.51 Å [cuboctahedron]", "Ni5": "8 Ni (2 at 2.45, 4 at 2.51 and 2 at 2.55 Å), 2 Co at 2.46 Å and 2 Ir at 2.55 Å [cuboctahedron]", "Ir": "12 Ni (4 at 2.51 and 8 at 2.55 Å) [cuboctahedron]"}, "shortest_distances_of_other_pairs_Å": {"Co–Co": 3.37, "Co–Ir": 3.52, "Ir–Ir": 3.56}, "lowest_mixture_of_other_formulas": [{"formula": "CoNi8", "space_group": "I4/mmm", "share_of_atoms": 0.643, "formation_energy_eV_per_atom": -0.007, "structure_is_from": "Alexandria"}, {"formula": "CoNi", "space_group": "Pmma", "share_of_atoms": 0.257, "formation_energy_eV_per_atom": -0.024, "structure_is_from": "our own calculations"}, {"formula": "NiIr", "space_group": "I4_1/amd", "share_of_atoms": 0.1, "formation_energy_eV_per_atom": -0.021, "structure_is_from": "Alexandria"}], "energy_above_that_mixture_meV_per_atom": 30}, "structure": {"cell": {"a": 3.556, "c": 17.154}, "sites": [["Co", "2g", 0, 0, 0.2053], ["Co", "2g", 0, 0, 0.4015], ["Ni", "1c", 0.5, 0.5, 0], ["Ni", "2e", 0, 0.5, 0.5], ["Ni", "2h", 0.5, 0.5, 0.2043], ["Ni", "2h", 0.5, 0.5, 0.4017], ["Ni", "4i", 0, 0.5, 0.1063], ["Ni", "4i", 0, 0.5, 0.3031], ["Ir", "1a", 0, 0, 0]], "relaxed_in": "r²SCAN", "before_relaxation": {"source": "a calculated one from the Alexandria database", "space_group": "P4/mmm", "cell": {"a": 3.552, "c": 17.632}, "sites": [["Co", "2g", 0, 0, 0.2043], ["Co", "2g", 0, 0, 0.4014], ["Ni", "1c", 0.5, 0.5, 0], ["Ni", "2e", 0, 0.5, 0.5], ["Ni", "2h", 0.5, 0.5, 0.204], ["Ni", "2h", 0.5, 0.5, 0.4013], ["Ni", "4i", 0, 0.5, 0.1055], ["Ni", "4i", 0, 0.5, 0.3028], ["Ir", "1a", 0, 0, 0]]}}, "run_times": {"relaxation_and_ground_state": ["The learned potential PET-OMat, first guess at the structure, which DFT may not use (20 atoms): 7 s on 4 vCPUs (AMD EPYC).", "r²SCAN single point, 32 runs (20 atoms): from 20 s (144 k-points, light settings) to 78 s (144 k-points, spin-polarised, light settings) on 4 vCPUs, summing to 23 min.", "r²SCAN single point, 8 runs (spin-polarised): from 28 s (20 atoms, 196 k-points, light settings) to 5.0 min (40 atoms, 484 k-points) on 16 vCPUs (Intel Xeon), summing to 16 min.", "r²SCAN relaxation, 7 runs (spin-polarised): from 48 s (20 atoms, 256 k-points, 5 steps) to 8.3 min (40 atoms, 484 k-points, 5 steps) on 16 vCPUs (Intel Xeon), summing to 21 min.", "r²SCAN single point, 21 runs (40 atoms, spin-polarised, light settings): from 4.0 min (72 k-points) to 13 min (81 k-points) on 16 vCPUs, summing to 2.4 h.", "r²SCAN single point with band energies (20 atoms, 968 k-points, bands at 123 k-points, spin-polarised): 2.3 min on 16 vCPUs (Intel Xeon).", "r²SCAN single point with density of states (20 atoms, 98 k-points, 784-point k-mesh for the density of states, spin-polarised): 44 s on 16 vCPUs (Intel Xeon).", "r²SCAN+SOC single point with density of states (20 atoms, 98 k-points, 784-point k-mesh for the density of states): 3.2 min on 16 vCPUs (Intel Xeon).", "Together these used 51 vCPU-hours."]}}